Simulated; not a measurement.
{"formula": "Ca3Ru2Zn9", "space_group": "Immm", "property": "electric field gradients and quadrupole couplings", "method": {"name": "r²SCAN", "program": "dft", "known_error": "In our tests on 74 crystals, 83 quadrupole couplings of various elements lay typically 10% from the measured ones, and within 25% four times in five, though small ones can be far off."}, "notes": ["The gradients are for atoms at rest. Vzz is the tensor's principal value of largest size. A coupling is the size of eQVzz/h, for the isotope's tabulated quadrupole moment Q (Stone, IAEA, INDC(NDS)-0833, 2021). A site's number counts its element's sites in the structure's order."], "caution": "Some of these results are doubtful; see the notes after them.", "structure": {"cell": {"a": 4.262, "b": 9.241, "c": 12.724}, "sites": [["Ca", "2a", 0, 0, 0], ["Ca", "4i", 0, 0, 0.3018], ["Ru", "4h", 0, 0.1781, 0.5], ["Zn", "2d", 0.5, 0, 0.5], ["Zn", "8l", 0, 0.2789, 0.117], ["Zn", "8l", 0, 0.3557, 0.3443]], "relaxed_in": "r²SCAN", "starting_structure": "a calculated one from the Alexandria database"}, "values": {"sites": {"Ca1": {"Vzz_1e21_V_per_m2": -1.32, "asymmetry": 0.27, "isotope": "43Ca", "quadrupole_coupling_size_MHz": 1.3, "highest_NQR_line_MHz": 0.277}, "Ca2": {"Vzz_1e21_V_per_m2": -2.15, "asymmetry": 0.26, "isotope": "43Ca", "quadrupole_coupling_size_MHz": 2.12, "highest_NQR_line_MHz": 0.452}, "Ru": {"Vzz_1e21_V_per_m2": 1.36, "asymmetry": 0.24, "isotope": "101Ru", "quadrupole_coupling_size_MHz": 15.2, "highest_NQR_line_MHz": 4.5}, "Zn1": {"Vzz_1e21_V_per_m2": 5.73, "asymmetry": 0.71, "Vzz_axis": "along c", "isotope": "67Zn", "quadrupole_coupling_size_MHz": 16.9, "highest_NQR_line_MHz": 4.69}, "Zn2": {"Vzz_1e21_V_per_m2": -6.31, "asymmetry": 0.99, "isotope": "67Zn", "quadrupole_coupling_size_MHz": 18.6, "highest_NQR_line_MHz": 4.93}, "Zn3": {"Vzz_1e21_V_per_m2": -6.1, "asymmetry": 0.69, "Vzz_axis": "at 59° to its shortest bond (to Zn)", "isotope": "67Zn", "quadrupole_coupling_size_MHz": 18.0, "highest_NQR_line_MHz": 5.01}}}, "ground_state": {"method": "r²SCAN", "program": "dft", "energy_above_hull_meV_per_atom": 28, "magnetic_order": "none"}, "notes_on_the_results": {"notes": ["At Ca1, Ca2 and Ru, a coarser mesh of k-points may change the gradient by up to a quarter, or by 0.04 × 10²¹ V/m² where it is small.", "Where the asymmetry is near 1, Vzz's sign and axis say little."]}, "run_times": {"this_property": ["r²SCAN single point with electric field gradients, 2 runs (14 atoms): 11 s (400 k-points) and 21 s (768 k-points) on 16 vCPUs (AMD EPYC)."]}}